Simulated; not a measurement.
{"formula": "TlEuS2", "space_group": "R-3m", "property": "electric field gradients and quadrupole couplings", "method": {"name": "r²SCAN+rVV10", "program": "dft", "known_error": "In our tests on 74 crystals, none a known magnet or with a U, 83 quadrupole couplings lay typically 10% from the measured ones, but small ones can be far off, and in four salts with nearly degenerate d orbitals Fe's Mössbauer splittings were mostly 1.6 to 3 times too large."}, "notes": ["The gradients are for atoms at rest. Vzz is the tensor's principal value of largest size. A coupling is the size of eQVzz/h, for the isotope's tabulated quadrupole moment Q (Stone, IAEA, INDC(NDS)-0833, 2021).", "Spin–orbit coupling is left out, which can move the gradients at and beside Tl and Eu. In our tests it moved some heavy elements' by next to nothing, and Bi's in Bi₂Se₃ by over half.", "We haven't compared a gradient at Tl with measurement, so the known error doesn't cover it.", "The gradients are those of the magnetic state, whose order, uneven filling of the orbitals or slight distortion can give a site a gradient or an asymmetry that the structure's symmetry forbids. Where it makes a site's atoms differ, the largest is given. An NQR line leaves out the hyperfine field of that order, which would split it.", "The remaining notes are on the crystal's structure and ground state.", "r²SCAN can make the volume of a compound of divalent Eu 5% too small. It also binds trivalent Eu too weakly, by about 0.6 eV for each Eu atom beyond its usual error, in our test against measurement."], "caution": "Some of these results are doubtful; see the notes after them.", "values": {"sites": {"Tl": {"Vzz_1e21_V_per_m2": -5.56, "asymmetry": 0.0}, "Eu": {"Vzz_1e21_V_per_m2": null}, "S": {"Vzz_1e21_V_per_m2": 3.62, "asymmetry": 0.0, "Vzz_axis": "along c", "isotope": "33S", "quadrupole_coupling_size_MHz": 6.07, "highest_NQR_line_MHz": 3.04}}}, "structure": {"cell": {"a": 4.145, "c": 21.399}, "sites": [["Tl", "3a", 0, 0, 0], ["Eu", "3b", 0, 0, 0.5], ["S", "6c", 0, 0, 0.2362]], "relaxed_in": "r²SCAN+rVV10", "starting_structure": "a calculated one from the Materials Project"}, "ground_state": {"method": "r²SCAN+rVV10", "program": "dft", "energy_above_hull_meV_per_atom": 34, "magnetic_order": "antiferromagnetic"}, "notes_on_the_results": {"notes": ["In 10²¹ V/m², Vzz comes out as +5.15 (asymmetry 0.00) at Eu. That isn't given as a value, since the f shell isn't half full, and this calculation can't be relied on for which of its orbitals are filled.", "By Löwdin's projections, S's p orbital along the axis of Vzz holds 1.48 electrons, and the two across it 1.57 each on average. These counts move charge from anions to cations, so they compare only between sites with like neighbours, and to about 0.03 electron. In our tests an imbalance of under 0.2 electron followed the gradient poorly.", "At Tl, a coarser mesh of k-points may change the gradient by up to a quarter, or by 0.04 × 10²¹ V/m² where it is small.", "The remaining notes are on the crystal's structure and ground state.", "Its Eu has a moment of about 6 μB, which marks it as trivalent, or nearly so. The real trivalent ion has no moment in its ground state, since its orbital moment, which is left out here, cancels its spin. r²SCAN+rVV10 also puts its one empty majority-spin 4f level at or just above the Fermi level, which closes any real gap or makes it far too narrow.", "r²SCAN puts europium's filled 4f states too high, which often closes a gap. In that functional the crystal's electrons nearly fill whole bands, so the real one may well be a semiconductor.", "r²SCAN+rVV10 can choose the wrong magnetic order in a metal."]}, "run_times": {"this_property": ["r²SCAN+rVV10 single point with electric field gradients, 2 runs (8 atoms, spin-polarised): 29 s (1,024 k-points) and 39 s (2,000 k-points) on 16 vCPUs (AMD EPYC).", "r²SCAN+rVV10 single point (8 atoms, 1,024 k-points, spin-polarised): 31 s on 16 vCPUs (AMD EPYC).", "Together these used 26 vCPU-minutes."]}}